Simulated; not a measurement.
{"material": "amorphous SiO₂/largely crystalline HfO₂ with an oxide layer of Sr, at 3.6×10¹⁴ cations/cm²", "family": "thinner and thicker dipole layers between amorphous silica and largely crystalline hafnia", "design": {"dopant": "Sr", "codopant": null, "share": 50, "cations": 4}, "added_cations_1e14_per_cm2": {"Sr": 3.63}, "method": "Learned potentials made this structure. NEP89 quenched the two films, and PET-MAD relaxed them, and then, with every mass set to 25 u, melted the middle of the stack at 5000 K, held it at 3200 K for 4.5 ps, cooled it to 1400 K in 9 ps and then to 100 K, and relaxed it. r²SCAN at 500 eV (PAW, Γ point, dipole correction) then relaxed it for up to 12 steps, towards 0.12 eV/Å. Atoms tagged 0 stayed where the potentials put them, and those tagged 2 moved as one body. The undoped stacks' and crystalline oxides' values were calculated beforehand in the DFT code, with the same PAW files. A threshold shift is the vacuum step of a blank, which is the same stack with a layer of HfO₂, less this stack's. The blank's layer has as many cations as this one. What HSE06 adds to the blank is taken from a blank with eight. No cell was tested for whether bonds still join the silica to the hafnia.", "check_against_measurements": "At this dose the method failed its check. With La, Al and Y, mean shifts from the blank were 0.165 V off, where predicting no shift gives 0.166, though the three came out in the measured order. From the stack with no layer, which wasn't the check's zero, they were 0.05 V off. The measured values were interpolated or scaled from other doses, and the other elements and quantities are unchecked at this one. Measured with Sr alone, in other stacks: the most negative of five caps of unknown dose (Kirsch et al., Applied Physics Letters, 2008), whose shifts were 0.25 to 0.6 V in size (Sivasubramani et al., VLSI Symposium 2007).", "limits": "There is no silicon channel, gate metal or fixed charge, and the layer was put at the interface by hand. The potentials have no explicit long-range electrostatics. PET-MAD's energies favour large dipoles more than r²SCAN's do, so it probably exaggerates differences between layers. The slab's free faces can set its gap. The melt's height is fixed by an assumed volume for each oxide, which the added thickness mostly repeats.", "note": "This is one small glass. Its step scatters from glass to glass by 0.6 to 1.2 V, depending on the layer, so only the mean of many is a prediction. A state's shares are as the DFT code divides it among the atoms, and another division would give other shares.", "zero_of_the_shifts": "The blank only adds HfO₂ to HfO₂, which should shift nothing, yet its vacuum step lies 0.21 ± 0.05 V from that of the stack with no layer, for an unknown cause. So the zero of these shifts is unsure by about that much, and those from the blank were mostly more negative than the measured ones.", "threshold_shift_of_all_cells_V": {"mean": -0.639, "standard_error": 0.076, "cells": 128, "mean_from_the_stack_with_no_layer": -0.425}, "r2SCAN": {"vacuum_step_hafnia_less_silica_eV": -1.311, "slab_gap_eV": 4.206, "highest_filled_state_shares": {"Si": 0.03, "O": 0.95, "Hf": 0.02, "Sr": 0.0}, "lowest_empty_state_shares": {"Si": 0.0, "O": 0.4, "Hf": 0.6, "Sr": 0.0}, "threshold_shift_V": -0.267, "largest_force_left_eV_per_angstrom": 0.107, "dopants": {"Sr": {"effective_coordination_number": 5.78, "oxygen_bond_angstrom": 2.588, "share_of_its_oxygens_on_Si": 0.65, "share_of_its_oxygens_on_Hf": 0.7}}, "Si_O_Si_bridges": 42, "oxygens_on_one_Si": 12, "O_O_bonds": 0}, "structure_from_the_learned_potentials": {"cell_angstrom": [10.5, 10.5, 28.0], "elements": "Si O O O O Si O Si O O O O O O O O Si O O O O Si Si O Si Si Si Si O O O O O O O O O Si O O O Si Si O O O Si O Si Si Si Si O O Si O O O O O O O Si Si O O Si Si O Si O O O O O O O Hf O O O O O O Hf Hf Hf Hf Hf Hf Hf O O Hf Hf Hf Hf Hf Hf Hf Hf Hf Hf O O O O O Hf O O O Hf O O Hf O O O O O O O O O O O O O Hf O O Hf O O O O O Hf O O O O O Sr O Sr O O O Sr Sr", "tags": "00000110011001011111111110001000100000011011111001110100100101001111111022111212111212111222212111111221221221112122111222122212221122221112211211111111", "positions_angstrom": [[9.438, 1.567, 7.426], [3.667, 6.087, 7.586], [10.252, 8.343, 5.806], [7.912, 2.169, 7.579], [0.241, 3.894, 8.708], [2.627, 8.093, 12.821], [1.866, 4.779, 13.39], [0.986, 3.529, 7.334], [6.335, 0.138, 7.341], [10.084, 2.551, 12.512], [7.508, 7.495, 10.171], [3.45, 8.221, 9.109], [4.907, 9.695, 5.449], [1.306, 2.16, 10.512], [9.073, 8.654, 8.305], [7.706, 3.559, 12.934], [2.138, 5.261, 11.859], [7.449, 8.54, 17.037], [0.93, 5.47, 10.781], [5.737, 10.455, 11.114], [3.699, 9.287, 12.437], [6.237, 6.673, 10.716], [3.443, 2.167, 16.345], [2.841, 6.732, 11.938], [10.222, 4.99, 9.805], [6.342, 1.71, 7.696], [2.511, 9.424, 8.519], [1.383, 8.343, 6.009], [1.168, 8.826, 12.615], [2.467, 2.821, 7.457], [5.47, 8.047, 7.389], [5.261, 2.635, 6.88], [5.451, 4.493, 13.757], [9.355, 0.16, 6.646], [1.267, 4.969, 6.66], [10.402, 2.577, 6.57], [9.43, 6.233, 9.046], [3.481, 10.419, 5.861], [10.253, 1.352, 8.82], [1.695, 10.198, 9.652], [5.322, 6.338, 9.445], [2.72, 5.62, 6.339], [5.304, 1.468, 10.684], [9.144, 4.404, 10.889], [5.95, 1.833, 9.265], [5.519, 7.727, 11.675], [2.6, 2.471, 11.417], [7.583, 8.795, 6.061], [6.082, 9.27, 6.526], [6.183, 4.008, 12.445], [5.307, 9.252, 12.168], [8.987, 7.666, 9.577], [2.229, 6.995, 5.576], [10.174, 0.103, 11.264], [9.071, 9.065, 6.717], [2.196, 9.582, 5.291], [2.214, 2.112, 12.923], [1.453, 8.596, 7.615], [3.56, 4.339, 5.673], [6.462, 5.246, 11.424], [3.37, 10.364, 7.501], [9.923, 8.094, 10.814], [4.518, 7.212, 8.398], [3.714, 2.834, 6.36], [9.056, 9.184, 13.193], [9.801, 4.702, 13.722], [10.184, 9.121, 12.034], [9.242, 3.924, 12.441], [3.714, 1.532, 10.712], [0.582, 0.808, 10.083], [5.804, 2.574, 11.764], [3.457, 1.497, 5.43], [0.422, 9.96, 20.683], [3.926, 2.186, 20.891], [2.141, 3.937, 19.044], [2.216, 9.153, 19.011], [5.663, 3.603, 19.064], [7.425, 0.713, 22.272], [8.897, 7.244, 15.344], [7.421, 9.959, 20.684], [0.786, 6.555, 17.632], [6.449, 5.662, 17.357], [8.41, 0.778, 17.797], [5.673, 7.12, 22.702], [9.608, 7.496, 17.167], [3.924, 0.712, 22.27], [6.59, 1.447, 16.535], [0.465, 9.993, 18.559], [5.521, 7.483, 17.121], [2.173, 8.551, 21.167], [9.174, 3.304, 21.187], [9.172, 4.678, 22.656], [2.175, 1.863, 22.707], [9.718, 2.245, 16.988], [5.674, 8.55, 21.167], [4.019, 10.039, 18.475], [0.829, 3.041, 14.104], [7.486, 4.453, 18.514], [7.535, 8.703, 14.809], [3.948, 4.61, 18.501], [7.436, 9.794, 18.607], [7.423, 5.97, 22.282], [3.923, 5.97, 22.281], [5.658, 8.616, 19.024], [9.173, 7.119, 22.702], [5.672, 9.924, 22.634], [8.929, 5.9, 18.337], [2.171, 4.678, 22.656], [5.674, 3.302, 21.188], [9.258, 8.788, 19.015], [9.247, 3.408, 19.004], [9.902, 1.855, 15.073], [0.423, 5.969, 22.28], [3.921, 6.34, 17.625], [3.921, 4.71, 20.702], [0.424, 0.713, 22.27], [0.171, 3.968, 16.7], [4.85, 1.692, 15.65], [0.226, 9.164, 16.779], [0.422, 4.711, 20.701], [5.673, 4.678, 22.656], [7.424, 4.712, 20.701], [4.174, 9.026, 16.818], [0.424, 2.188, 20.892], [9.176, 9.923, 22.635], [2.172, 7.119, 22.7], [3.24, 1.114, 17.586], [3.924, 7.434, 20.885], [0.422, 7.433, 20.884], [9.174, 8.549, 21.167], [7.448, 0.194, 15.325], [2.129, 2.057, 15.44], [2.175, 3.302, 21.187], [9.174, 1.862, 22.709], [7.423, 7.433, 20.884], [7.425, 2.188, 20.893], [0.596, 1.306, 18.015], [7.649, 3.178, 16.783], [0.342, 4.852, 18.464], [5.676, 1.863, 22.709], [2.174, 9.925, 22.636], [6.046, 7.352, 15.184], [5.856, 0.571, 18.177], [3.919, 9.958, 20.682], [8.262, 1.01, 13.1], [2.766, 7.776, 14.372], [3.636, 5.604, 14.93], [6.293, 9.491, 13.393], [3.051, 4.046, 11.232], [3.716, 3.72, 16.738], [7.626, 5.145, 15.056], [2.192, 9.846, 15.385]]}, "structure_after_r2SCAN": {"cell_angstrom": [10.5, 10.5, 28.0], "elements": "Si O O O O Si O Si O O O O O O O O Si O O O O Si Si O Si Si Si Si O O O O O O O O O Si O O O Si Si O O O Si O Si Si Si Si O O Si O O O O O O O Si Si O O Si Si O Si O O O O O O O Hf O O O O O O Hf Hf Hf Hf Hf Hf Hf O O Hf Hf Hf Hf Hf Hf Hf Hf Hf Hf O O O O O Hf O O O Hf O O Hf O O O O O O O O O O O O O Hf O O Hf O O O O O Hf O O O O O Sr O Sr O O O Sr Sr", "tags": "00000110011001011111111110001000100000011011111001110100100101001111111022111212111212111222212111111221221221112122111222122212221122221112211211111111", "positions_angstrom": [[9.438, 1.567, 7.426], [3.667, 6.087, 7.586], [10.252, 8.343, 5.806], [7.912, 2.169, 7.579], [0.241, 3.894, 8.708], [2.753, 8.259, 12.755], [2.045, 4.99, 13.3], [0.986, 3.529, 7.334], [6.335, 0.138, 7.341], [10.174, 2.592, 12.671], [7.551, 7.602, 10.16], [3.45, 8.221, 9.109], [4.907, 9.695, 5.449], [1.392, 2.249, 10.458], [9.073, 8.654, 8.305], [7.822, 3.715, 13.023], [2.272, 5.429, 11.759], [8.01, 8.995, 16.935], [1.05, 5.59, 10.678], [5.919, 10.627, 11.185], [3.841, 9.477, 12.416], [6.294, 6.794, 10.746], [4.141, 2.633, 16.227], [2.961, 6.914, 11.838], [10.291, 5.026, 9.808], [6.342, 1.71, 7.696], [2.511, 9.424, 8.519], [1.383, 8.343, 6.009], [1.293, 8.953, 12.495], [2.467, 2.821, 7.457], [5.47, 8.047, 7.389], [5.261, 2.635, 6.88], [5.539, 4.731, 13.75], [9.355, 0.16, 6.646], [1.267, 4.969, 6.66], [10.402, 2.577, 6.57], [9.43, 6.233, 9.046], [3.481, 10.419, 5.861], [10.253, 1.352, 8.82], [1.757, 10.257, 9.647], [5.323, 6.427, 9.519], [2.72, 5.62, 6.339], [5.409, 1.612, 10.711], [9.306, 4.427, 10.968], [6.022, 1.899, 9.267], [5.672, 7.879, 11.751], [2.692, 2.59, 11.35], [7.583, 8.795, 6.061], [6.082, 9.27, 6.526], [6.311, 4.178, 12.497], [5.463, 9.41, 12.236], [9.034, 7.683, 9.574], [2.229, 6.995, 5.576], [10.239, 0.205, 11.202], [9.071, 9.065, 6.717], [2.196, 9.582, 5.291], [2.349, 2.188, 12.853], [1.453, 8.596, 7.615], [3.56, 4.339, 5.673], [6.612, 5.378, 11.432], [3.37, 10.364, 7.501], [10.012, 8.153, 10.759], [4.518, 7.212, 8.398], [3.714, 2.834, 6.36], [9.15, 9.316, 13.046], [9.994, 4.844, 13.747], [10.31, 9.221, 11.934], [9.393, 3.986, 12.542], [3.826, 1.645, 10.692], [0.666, 0.893, 10.045], [5.951, 2.73, 11.767], [3.457, 1.497, 5.43], [1.126, 10.484, 20.618], [4.631, 2.71, 20.826], [2.857, 4.479, 18.965], [2.93, 9.566, 18.963], [6.371, 4.006, 19.046], [8.13, 1.238, 22.207], [9.378, 7.615, 15.255], [8.125, 10.484, 20.62], [1.414, 6.996, 17.401], [6.896, 6.12, 17.557], [8.992, 1.202, 17.638], [6.377, 7.645, 22.638], [10.217, 7.942, 17.001], [4.629, 1.236, 22.205], [7.309, 1.874, 16.388], [1.169, 10.34, 18.478], [6.007, 7.913, 17.098], [2.878, 9.075, 21.102], [9.878, 3.828, 21.122], [9.876, 5.202, 22.591], [2.879, 2.388, 22.642], [10.393, 2.671, 17.13], [6.378, 9.075, 21.102], [4.675, 10.547, 18.387], [1.158, 3.234, 14.112], [8.146, 4.904, 18.476], [7.949, 9.047, 14.76], [4.704, 5.106, 18.444], [8.07, 10.221, 18.52], [8.127, 6.494, 22.217], [4.627, 6.495, 22.216], [6.29, 9.099, 18.953], [9.877, 7.644, 22.637], [6.376, 10.449, 22.569], [9.569, 6.359, 18.186], [2.876, 5.202, 22.591], [6.379, 3.826, 21.123], [9.915, 9.248, 18.92], [9.948, 3.904, 18.964], [10.621, 2.047, 15.316], [1.127, 6.494, 22.215], [4.404, 6.796, 17.512], [4.626, 5.234, 20.637], [1.129, 1.238, 22.205], [0.896, 4.355, 16.659], [5.54, 2.123, 15.543], [0.881, 9.603, 16.666], [1.127, 5.236, 20.636], [6.377, 5.203, 22.591], [8.128, 5.236, 20.636], [4.762, 9.498, 16.735], [1.128, 2.713, 20.827], [9.881, 10.447, 22.57], [2.876, 7.644, 22.636], [3.839, 1.542, 17.418], [4.628, 7.958, 20.82], [1.127, 7.958, 20.819], [9.878, 9.073, 21.102], [7.974, 0.584, 15.082], [2.855, 2.689, 15.281], [2.88, 3.827, 21.122], [9.879, 2.387, 22.644], [8.127, 7.957, 20.819], [8.13, 2.712, 20.828], [1.225, 1.704, 18.167], [8.294, 3.658, 16.745], [1.045, 5.347, 18.356], [6.381, 2.387, 22.644], [2.879, 10.449, 22.571], [6.535, 7.631, 15.202], [6.508, 1.007, 18.019], [4.623, 10.483, 20.617], [8.141, 1.096, 12.651], [2.926, 8.013, 14.314], [3.708, 5.844, 15.01], [6.421, 9.708, 13.47], [3.133, 4.162, 11.142], [4.492, 4.132, 16.746], [7.937, 5.534, 15.022], [2.848, 10.276, 15.213]]}, "run_times": ["melt and quench of 2 cells with the learned potential PET-MAD, 64 runs (152 atoms): 2,214 to 6,472 s each on 4 vCPUs (AMD EPYC, Intel Xeon).", "r²SCAN relaxation, 128 runs (152 atoms): 79 to 532 s each on 16 vCPUs (AMD EPYC, Intel Xeon).", "HSE06 single point, 4 runs (152 atoms): 392 to 471 s each on 16 vCPUs (AMD EPYC)."]}